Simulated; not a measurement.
{"film": "amorphous In–Ga–Zn oxide (In:Ga:Zn = 1:1:2)", "defect": "one added H", "method": "Plane-wave PAW DFT in VASP 6.6.1, with the potentials In_d, Ga_d_GW, Zn, O and H, at 450 eV, in a periodic amorphous cell of about 72 metal atoms, made self-consistent at the one k-point (¼, ¼, ¼). Each run begins with a rough one in PBEsol, which in a charged cell gives a BRMIX warning, as it starts from neutral atoms. Every run is a single point at a structure that r²SCAN relaxed in our DFT code, in a cell that a learned potential had quenched. A defect's structure is a minimum from a search about one site. It needn't be the lowest there, nor its charge the stable one. The cell has one defect for about 100 O, and a uniform background cancels any charge. Its O are matched to the perfect film's by the least movement, which also names any vacant site, and a distance from the defect is from the nearest of that site and its H. r²SCAN and LAK are meta-GGAs, and HSE06 is a screened hybrid. A quadrupole coupling, as NMR sees it, is C_Q = eQV_zz/h, where V_zz is the largest principal value in size of the electric field gradient at the nucleus, with the atoms at rest and no spin. η is that tensor's asymmetry, from 0 to 1, and near 1 the sign of C_Q means little. Q is 2.85783 for ²H, −25.58 for ¹⁷O, 772 for ¹¹⁵In, 107 for ⁷¹Ga and 122 for ⁶⁷Zn, in mb (Pyykkö, Mol. Phys. 116, 1328, 2018), the last good to 8%. The cores are frozen, so their polarisation is left out. The atoms described are any H, any hydroxyl's O, the nearest metal to any H on metal and, where electrons are trapped, the nearby metal or pair of metals whose spheres gain most s electrons in r²SCAN. Beside an H, those must also match the metals that hold the electrons in our DFT code. If that leaves no O or no metal, the most changed one is added, which is that within 4 Å whose 1s level the defect moves most, up or down. In, Ga and Zn count as bonded to O within 2.65, 2.35 and 2.5 Å, and to H within 2.45, 2.2 and 2.25, and H to O within 1.3.", "film's_making": "The film is modelled by 8 cubic, periodic and stoichiometric cells of 162 atoms, with no surface and no hydrogen of their own. A learned potential cooled each from a melt, at 30 K/ps from 1,900 to 700 K, at no pressure. Most compositions were cooled more slowly, but those like this one then tend to crystallise. r²SCAN relaxed the cells to zero pressure, though a cube keeps a shear stress of about 1 GPa, and aged them: it put a vacancy (neutral, and +2) or a proton at each O, or a hydride beside each metal atom, relaxed, undid that and relaxed again, and kept any form that was over 0.04 eV lower with no O–O or metal–metal bond. A wider search can still find lower ones. A sputtered or ALD film isn't made so, and its structure may differ.", "known_errors": "Against PySCF's r²SCAN with all electrons in 11 small molecules, the gradients at In, Ga and Zn were on average 10 to 12% too small with the usual potentials, and 2 to 4% with semicore ones, which free the next s and p shells. With either they were about 4% too small at O, and 3% too large at H. In four cells of amorphous InGaZnO₄, semicore potentials raised In's by 10%, Ga's by 9% and Zn's by 4%. No value here is corrected for that. In five defects' cells with the usual potentials, a cutoff of 600 eV or four k-points moved an element's in r²SCAN by under 1% on average. No larger cell was tried, and no second code has repeated a film.", "lab_check": "Against seven measured couplings of Zn, Ga and O in crystalline oxides and hydroxides, r²SCAN's median miss was 20%, which misses our bar of 15%, LAK's 20% and HSE06's 18%. r²SCAN's were 20 to 26% too small at three Ga, 43% at the one Zn, and up to 17% too large at three O. With semicore potentials, which we tried afterwards, its median miss was 18%. We found none at In or H, or in a film.", "series": "Quadrupole couplings: added H atoms in amorphous In–Ga–Zn oxide (In:Ga:Zn = 1:1:2)", "cell": {"name": "cell 2, site 115", "atoms_with_no_defect": "In18 Ga18 Zn36 O90", "side_Å": 12.79, "film's_density_g/cm³": 5.67}, "charge": "−1", "hydrogen_is": "H on metal", "atoms_within_4_Å_of_the_defect_or_described_below,_by_their_numbers_in_this_cell,_xyz_in_Å": "H 162: 0.00 0.00 0.00; Zn 44: -1.45 0.51 0.64; Zn 45: 1.02 1.17 0.97; Ga 30: 0.44 -1.96 0.92; O 124: 1.14 -0.51 2.07; O 125: -0.34 -2.49 -0.65; O 112: -0.87 2.42 0.50; Zn 49: 0.32 -1.62 -2.35; O 115: -2.91 -0.45 -0.18; O 114: 2.03 2.11 -0.44; O 120: -1.22 -0.54 -2.71; O 155: 2.03 -0.82 -2.09; Zn 65: 1.95 1.07 -2.12; O 111: -2.01 -0.21 2.46; O 154: 2.20 -2.53 0.68; O 76: 0.28 2.14 -2.74; Ga 18: -2.69 -1.23 -1.92; Zn 62: -0.43 -0.37 3.65; In 14: 0.35 3.49 -1.18; O 93: -0.26 -2.79 2.48; Zn 64: 2.99 -1.26 1.95; O 79: 1.72 2.60 2.24", "about_this_form": ["This form came from a search for H on metal, which usually isn't the lowest at this charge: in r²SCAN a hydroxyl beside a metal–metal bond is often lower.", "The film doesn't go back once this defect is undone, so its changes include a lasting rearrangement."], "nuclei": [{"nucleus": "²H of atom 162", "is": "an H on metal", "neighbours_(and_how_many_O_each_metal_has)": "Zn at 1.66 Å (3 O), Zn at 1.83 Å (4 O); nearest O at 2.42 and 2.60 Å", "C_Q_MHz": {"r²SCAN": 0.032, "LAK": 0.032, "HSE06": 0.033}, "η": {"r²SCAN": 0.78, "LAK": 0.81, "HSE06": 0.81}}, {"nucleus": "¹⁷O of atom 154", "is": "the most changed O within 4 Å", "neighbours_(and_how_many_O_each_metal_has)": "Ga at 1.80 Å (4 O), Ga at 1.86 Å (4 O), Zn at 1.96 Å (4 O)", "from_the_defect_Å": 3.42, "in_the_perfect_film": "Ga at 1.83 Å (4 O), Ga at 1.86 Å (4 O), Zn at 1.87 Å (4 O)", "moved_from_there_Å": 0.09, "in_the_perfect_film_in_r²SCAN": {"C_Q_MHz": 5.39, "η": 0.27}, "C_Q_MHz": {"r²SCAN": 4.34, "LAK": 4.07, "HSE06": 4.52}, "η": {"r²SCAN": 0.87, "LAK": 0.87, "HSE06": 0.88}}, {"nucleus": "⁶⁷Zn of atom 44", "is": "the nearest metal to an H on metal", "neighbours": "O at 1.93, 2.00 and 2.03 Å; H at 1.66 Å; nearest metal Zn at 2.57 Å", "from_the_defect_Å": 1.66, "in_the_perfect_film": "O at 1.94, 1.97, 2.00 and 2.03 Å; nearest metal Zn at 2.69 Å", "moved_from_there_Å": 0.28, "in_the_perfect_film_in_r²SCAN": {"C_Q_MHz": 22.8, "η": 0.48}, "C_Q_MHz": {"r²SCAN": -18.0, "LAK": -18.3, "HSE06": -18.6}, "η": {"r²SCAN": 0.56, "LAK": 0.57, "HSE06": 0.55}}], "other_atoms_within_4_Å": {"columns": "the atom (and its neighbours), its distance from the defect in Å, C_Q in MHz in the perfect film in r²SCAN, the same here in r²SCAN, LAK and HSE06, and η here in r²SCAN", "rows": ["Zn 45 (4 O and 1 H, was 4 O) 1.83 -29.2 26.6 27.4 27.2 0.56", "Ga 30 (4 O) 2.21 -17.7 -22.0 -22.2 -23.2 0.90", "O 124 (GaZn3, was GaZn2) 2.42 -3.38 2.18 2.10 2.23 0.45", "O 125 (Ga2Zn) 2.60 5.18 5.54 5.21 5.72 0.67", "O 112 (InGaZn2) 2.62 4.15 3.38 3.17 3.54 0.20", "Zn 49 (4 O) 2.87 -19.3 -21.8 -22.1 -22.6 0.99", "O 115 (InGaZn2) 2.95 2.15 2.37 2.22 2.50 0.20", "O 114 (InZn3) 2.96 -1.79 -1.66 -1.49 -1.73 0.61", "O 120 (InGaZn) 3.02 5.20 5.27 4.80 5.50 0.21", "O 155 (Zn3) 3.03 4.76 4.72 4.47 4.86 0.07", "Zn 65 (4 O) 3.07 23.1 23.7 24.1 24.3 0.59", "O 111 (In2Zn2) 3.18 -1.57 1.79 1.63 1.87 0.48", "O 76 (In2Zn2) 3.49 -2.88 2.89 2.66 3.06 0.96", "Ga 18 (4 O) 3.53 23.7 23.1 23.0 24.0 0.22", "Zn 62 (4 O, was 3 O) 3.69 31.0 -22.0 -22.5 -22.6 0.34", "In 14 (6 O) 3.70 390 354 351 373 0.74", "O 93 (In2Ga) 3.74 4.54 4.38 4.06 4.61 0.69", "Zn 64 (4 O) 3.78 -40.1 -19.9 -20.2 -21.0 0.14", "O 79 (GaZn3) 3.84 2.49 2.18 2.04 2.28 0.59"]}, "run_times": ["r²SCAN ground state, with core levels and field gradients, in VASP, 2 runs (162 to 163 atoms): 608 to 734 s each on 16 vCPUs (AMD EPYC, Intel Xeon).", "LAK ground state, with core levels and field gradients, in VASP (163 atoms): 710 s on 16 vCPUs (Intel Xeon).", "HSE06 ground state, with core levels and field gradients, in VASP (163 atoms): 4,069 s on 16 vCPUs (AMD EPYC)."]}